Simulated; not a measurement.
{"formula": "Mn2Pt9Sb", "space_group": "P4/mmm", "property": "Bader charges", "method": {"name": "r²SCAN, with Bader's analysis of the density", "program": "our DFT code", "known_error": "In our tests on over 100 crystals, our DFT code's and VASP's mean charges of an element differed by 0.01 e in the median, and by about 0.3 e at most, in perchlorates, where our DFT code's match a calculation with all the electrons."}, "notes": ["Sites are numbered by element in the order of the structure's list, and are given only where an element's atoms differ by 0.05 e or more.", "A Bader charge is not an oxidation state: in a salt it's usually smaller, and in an alloy it also counts how the atoms share the space.", "Our own script averages the atoms' charges, and gives any maximum of the density on a bond between two like atoms of a non-metal or metalloid to those atoms.", "Electrons between the atoms, as in an electride, count as an atom's unless the density has a maximum there.", "The values leave out spin–orbit coupling.", "The remaining notes are on the crystal's structure and ground state.", "r²SCAN can give a metal moments that are too large, or that the real one lacks, and can choose the wrong order."], "structure": {"cell": {"a": 3.946, "c": 11.966}, "sites": [["Mn", "2g", 0, 0, 0.3399], ["Pt", "1c", 0.5, 0.5, 0], ["Pt", "2e", 0, 0.5, 0.5], ["Pt", "2h", 0.5, 0.5, 0.3375], ["Pt", "4i", 0, 0.5, 0.176], ["Sb", "1a", 0, 0, 0]], "relaxed_in": "r²SCAN", "starting_structure": "a calculated one from the Alexandria database"}, "values": {"mean_charges_e": {"Mn": 1.13, "Pt": -0.37, "Sb": 1.04}, "charges_of_unlike_sites_e": {"Pt1": -0.43, "Pt2": -0.38, "Pt3": -0.34, "Pt4": -0.36}, "mean_basin_volumes_Å3": {"Mn": 9.6, "Pt": 16.9, "Sb": 15.0}}, "ground_state": {"method": "r²SCAN", "program": "our DFT code", "energy_above_hull_meV_per_atom": 32, "magnetic_order": "antiferromagnetic"}, "run_times": {"this_property": ["Our DFT code, r²SCAN single point with Bader charges (24 atoms, 324 k-points, spin-polarised): 36 s on 16 vCPUs (AMD EPYC)."]}}